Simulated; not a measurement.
{"formula": "TeS2O8", "space_group": "C2/m", "property": "relaxed structure and formation energy", "method": {"name": "r²SCAN+rVV10", "program": "dft", "known_error": "On crystals of molecules or chains in our tests, it missed measured formation enthalpies by 0.07 eV per atom and volumes by 3% on average. Its competing phases and elements may have used any of our builds. Put on one zero, their energies agreed within 0.13 meV per atom in nine of ten, but about one magnetic run in fifty ended in another state."}, "notes": ["A learned potential took the relaxation's first steps, and DFT finished it. No distortion of lower symmetry was looked for, except any that an order of spins or orbitals brings, so the crystal may be unstable against one.", "The values with spin–orbit coupling rest on a further run, with no atom moved. All the others leave it out.", "The hull is built from a list of measured and predicted phases of these elements, in the same method. Most of those were relaxed by a learned potential and then loosely by DFT, which in a few left the potential's cell as it was.", "A label such as O1 counts that element's sites, in the structure's order.", "Our list of phases has no other structure of this formula, so none was compared.", "The gap in r²SCAN+rVV10 is typically 20 to 30% too narrow, by our tests."], "values": {"formation_energy_eV_per_atom": -1.135, "energy_above_hull_meV_per_atom": 100, "cohesive_energy_eV_per_atom": 3.99, "band_gap_eV": 2.25, "gap_is_direct": false, "least_direct_gap_eV": 2.29, "density_g_per_cm3": 3.63, "volume_Å3_per_atom": 13.29, "magnetic_order": "none", "formation_energy_with_spin_orbit_eV_per_atom": -1.128, "band_gap_with_spin_orbit_eV": 2.19, "least_direct_gap_with_spin_orbit_eV": 2.24, "dimensions_of_bonding": 1, "is_polar": false, "nearest_neighbours_Å": {"S–O": 1.42, "Te–O": 2.15}, "neighbours": {"Te": "6 O (2 at 2.15 and 4 at 2.23 Å)", "S": "4 O (1 at 1.42, 1 at 1.51 and 2 at 1.52 Å)", "O1": "1 S at 1.51 Å and 1 Te at 2.15 Å (S–O–Te 143°)", "O2": "1 S at 1.42 Å", "O3": "1 S at 1.52 Å and 1 Te at 2.23 Å (S–O–Te 97°)"}, "lowest_mixture_of_other_formulas": [{"formula": "TeS4O14", "space_group": "P2_1/c", "share_of_atoms": 0.576, "formation_energy_eV_per_atom": -1.214, "structure_is_from": "the Materials Project"}, {"formula": "TeSO5", "space_group": "P-1", "share_of_atoms": 0.424, "formation_energy_eV_per_atom": -1.263, "structure_is_from": "the Materials Project"}], "energy_above_that_mixture_meV_per_atom": 100}, "structure": {"cell": {"a": 9.919, "b": 6.118, "c": 4.952, "beta": 103.39}, "sites": [["Te", "2a", 0, 0, 0], ["S", "4i", 0.2023, 0, 0.6743], ["O", "4i", 0.1683, 0, 0.3615], ["O", "4i", 0.349, 0, 0.7748], ["O", "8j", 0.1292, 0.1923, 0.7712]], "relaxed_in": "r²SCAN+rVV10", "before_relaxation": {"source": "a calculated one from the Alexandria database", "space_group": "C2/m", "cell": {"a": 10.702, "b": 6.932, "c": 4.928, "beta": 101.16}, "sites": [["Te", "2a", 0, 0, 0], ["S", "4i", 0.1909, 0, 0.6652], ["O", "4i", 0.1591, 0, 0.3509], ["O", "4i", 0.3259, 0, 0.7568], ["O", "8j", 0.1228, 0.172, 0.7695]]}}, "notes_on_the_results": {"notes": ["Through its 6 O, Te shares edges with 2 S, and corners with 2 S. Through its 4 O, S shares an edge with 1 Te, and a corner with 1 Te.", "The strongest bonds, judged by their lengths, form chains, and the shortest contact between those is O–O at 2.90 Å.", "The formation energy is relative to trigonal Te, orthorhombic S₈ and O₂ molecules.", "No moments survive from a start with parallel spins.", "The band gap is indirect, from a point near k = (0.67, 0, −0.21) to the zone-boundary point k = (0, 0, 0.5). The least direct gap lies at the zone-boundary point k = (0, 0, 0.5). Here k is in the reciprocal axes of the conventional cell."]}, "run_times": {"relaxation_and_ground_state": ["The learned potential PET-MAD, first guess at the structure, which DFT may not use (11 atoms): 10 s on 4 vCPUs (Intel Xeon).", "r²SCAN+rVV10 single point, 2 runs (11 atoms): 6 s (48 k-points) and 11 s (60 k-points, spin-polarised) on 4 vCPUs (AMD EPYC).", "r²SCAN+rVV10 relaxation, 2 runs (11 atoms): 8 s (60 k-points, 12 steps) and 10 s (297 k-points, 2 steps) on 16 vCPUs (AMD EPYC).", "r²SCAN+rVV10 single point with band energies (11 atoms, 64 k-points, bands at 146 k-points): 11 s on 16 vCPUs (AMD EPYC).", "r²SCAN+rVV10 single point with band energies (11 atoms, 64 k-points, bands at 39 k-points): 10 s on 4 vCPUs (AMD EPYC).", "r²SCAN+rVV10+SOC single point with band energies (11 atoms, 48 k-points, bands at 12 k-points): 9 s on 16 vCPUs (AMD EPYC).", "Together these used 13 vCPU-minutes."]}}